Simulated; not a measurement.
{"formula": "Sn6SiO8", "space_group": "P6_3mc", "property": "barrier to an ion's migration", "of": {"ion": "Sn", "charge": 2, "mechanism": "vacancy", "path": "the easiest"}, "method": {"name": "r²SCAN in a supercell, on paths from nudged elastic bands in the learned potential PET-OMat", "program": "The DFT code, with UPET 0.3.1 and ASE 3.30 for the paths", "known_error": "For doubly charged ions in crystals without moments we have compared only four barriers with measurements, which plain r²SCAN missed by 0.1 to 0.3 eV, three of them too low."}, "notes": ["Within one search, any second potential only recalculates the energies, with no atom moved, and its figures aren't given here.", "The values leave out spin–orbit coupling.", "The remaining notes are on the crystal's structure and ground state.", "The gap in r²SCAN is typically 20 to 30% too narrow, by our tests."], "caution": "Some of these results are doubtful; see the notes after them.", "structure": {"cell": {"a": 7.321, "c": 11.847}, "sites": [["Sn", "6c", 0.1723, 0.8277, 0], ["Sn", "6c", 0.4941, 0.5059, 0.2425], ["Si", "2b", "1/3", "2/3", 0.499], ["O", "2b", "1/3", "2/3", 0.3601], ["O", "2b", "1/3", "2/3", 0.9781], ["O", "6c", 0.1933, 0.8067, 0.1744], ["O", "6c", 0.4559, 0.5441, 0.546]], "relaxed_in": "r²SCAN", "starting_structure": "a measured one from the Crystallography Open Database"}, "values": {"barrier_eV": null}, "ground_state": {"method": "r²SCAN", "program": "dft", "energy_above_hull_meV_per_atom": 45, "magnetic_order": "none"}, "notes_on_the_results": {"notes": ["No barrier is given, since with the charge of Sn as a simple ion, the supercell of one of the vacancy's forms has a filled level that is no lower than the bottom of the crystal's conduction band, so the vacancy wouldn't keep that charge in r²SCAN.", "The search ran in the learned potential PET-OMat, in a supercell of 90 atoms that repeats every 11.8 Å, with the crystal's lattice held. The vacancy is made by removing Sn²⁺, against a uniform background charge.", "In PET-OMat the perfect supercell is slightly unstable: relaxed from small random shifts, its atoms end up to 0.28 Å from their sites, and its energy falls by 2.0 meV per atom, or 0.18 eV in all. The hops are those of the distorted supercell, with one of each kind standing for the rest.", "As the potential relaxes it in this supercell, without DFT, the vacancy can rest in several forms. The lowest turned up only along one of the paths, and is split, with one Sn between two empty sites, Sn2 and Sn2, that lie 3.53 Å apart (that Sn has 4 O at 1.94 to 2.06 Å). Another, which is 0.26 eV higher, is at Sn2. Another, which is 0.35 eV higher, is at Sn1. Another, which is 0.49 eV higher, is split, with one Sn between two empty sites, Sn2 and Sn2, that lie 3.79 Å apart (that Sn has 3 O at 2.13 to 2.25 Å). In r²SCAN, Sn2 is the lowest, and Sn1 is 0.13 eV higher, the split form on Sn2/Sn2 is 0.32 eV higher and the form that turned up along a path is 2.44 eV higher.", "Energies are counted from the vacancy's lowest form, and the potential's values, in the same supercell, are in brackets. Those values, all of the potential's other figures below and the lengths of the hops come from structures that the potential relaxed and DFT didn't. The potential's figures are counted from its own lowest form, which it puts 0.26 eV below the one that is lowest in r²SCAN. The vacancy's hop calculated in r²SCAN is one from Sn1 to the split form on Sn2/Sn2, in which 2 atoms move, but not in step, by 3.52 and 1.78 Å, with its saddle at 0.78 eV (0.86).", "The potential's own energies, on structures that it relaxed and DFT didn't, give 0.86 eV in this supercell. Taken as they stand, DFT's give a path along a, or along a like direction in a separate row at 0.78 eV. That figure fails a check, so it may be far off, and doesn't count as a value."]}, "run_times": {"this_property": ["The learned potential PET-MAD, relaxations and nudged elastic bands for a vacancy's hops, then single points of the smaller cell in PET-OMat (89 atoms, at least 5 paths, minima and saddles relaxed again with 269 atoms): 95 min on 16 vCPUs (AMD EPYC).", "The learned potential PET-OMat, relaxations and nudged elastic bands for a vacancy's hops, then single points of the smaller cell in PET-MAD (89 atoms, at least 13 paths, minima and saddles relaxed again with 269 atoms): 3.2 h on 16 vCPUs (Intel Xeon).", "The learned potential PET-OMat, finite-difference Hessian to precondition DFT's steps, 5 runs (89 atoms): 71 to 79 s each on 4 vCPUs (AMD EPYC), summing to 6.3 min.", "r²SCAN single point, 18 runs (89 atoms, 1 k-point, charged cell): 33 to 51 s each on 4 vCPUs (AMD EPYC), summing to 13 min.", "Together these used 77 vCPU-hours."]}}